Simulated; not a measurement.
{"formula": "Mn2AsO6", "space_group": "P4_2/mnm", "property": "optical response and colour of a metal", "method": {"name": "r²SCAN+U (U = 1.7 eV on Mn)", "program": "dft", "known_error": "In our tests on 21 metals, its reflectance near 633 nm missed the measured one by 4 percentage points in the median, but by 19 to 28 in copper, TiN and AuAl₂, and in an earlier test by 38 in VN."}, "notes": ["The spectrum is that of independent particles, without local fields or spin–orbit coupling. The free electrons' damping isn't calculated, but taken as 0.1 eV. The transitions between bands are smeared by 0.1 eV, and their lifetimes, which would smooth peaks and dips, are left out.", "A reflectance is a flat surface's at normal incidence, and the colour is that of its mirror reflection in daylight. They and ε are means over polarisations. The film is free-standing and has that mean ε, and the sunlight is AM1.5G. The sphere is far smaller than the wavelength, and a value for a range is a mean over photon energy. The dip is the lowest clear local minimum from 390 to 750 nm, and its place is only rough.", "These are the figures of the magnetic order that is given, and can change much with that order. The plasma energy and colour can be far off if the moments are false.", "The remaining notes are on the crystal's structure and ground state.", "Another structure of this formula, one from Alexandria in space group P321, lies 9 meV per atom below the crystal.", "r²SCAN+U can choose the wrong magnetic order, or give one to a crystal that really has none."], "caution": "Some of these results are doubtful; see the notes after them.", "values": {"unscreened_plasma_energy_of_free_electrons_eV": null, "polarisation_of_plasmon_and_onset": "none, as they are those of the mean ε", "lowest_plasmon_eV": null, "interband_onset_eV": null, "reflectance_percent": {"450 nm": 15, "550 nm": 19, "633 nm": 16, "650 nm": 18}, "permittivity_at_633_nm": {"ε1": 2.9, "ε2": 2.1}, "dip_in_reflectance": {"wavelength_nm": 600, "reflectance_percent": 14}, "interband_ε2": {"0.5 eV": 13, "0.75 eV": 8.8, "1 eV": 7.2, "1.25 eV": 7.9, "1.5 eV": 10, "2 eV": 2.0, "3 eV": 2.5, "5 eV": 5.1}, "colour_CIELAB": {"L*": 49, "a*": -11, "b*": 3, "C*": 11}, "sunlight_absorbed_by_an_opaque_piece_percent": 72, "daylight_through_a_10_nm_film_percent": 73, "width_of_hyperbolic_range_eV": 0.0, "absorption_of_a_small_sphere_in_water_um2_per_um3": {"400 to 700 nm": 12, "700 to 1350 nm": 11}, "mean_interband_ε2_from_800_to_2500_nm": 8.8}, "structure": {"cell": {"a": 4.476, "c": 8.671}, "sites": [["Mn", "4e", 0, 0, 0.3338], ["As", "2a", 0, 0, 0], ["O", "4f", 0.2974, 0.2974, 0], ["O", "8j", 0.3121, 0.3121, 0.3398]], "relaxed_in": "r²SCAN+U (U = 1.7 eV on Mn)", "starting_structure": "a calculated one from the Alexandria database"}, "ground_state": {"method": "r²SCAN+U", "program": "dft", "energy_above_hull_meV_per_atom": 26, "magnetic_order": "ferromagnetic"}, "notes_on_the_results": {"notes": ["In this method it is a semimetal, whose few free carriers depend on how the Fermi level is smeared. Their plasma energy comes out about 1.2 eV (1.4 across c and 0.8 along c), which is too rough to count as a value, and the plasmon gets none either.", "Up to 8 eV, the mean ε₂ of the transitions between bands has local peaks of 11 at 1.4 eV, 4.2 at 2.4 eV and 6.9 at 4.5 eV. It is already over 1 at 0.3 eV, the lowest energy that is looked at, so no onset is given.", "At 633 nm, depending on the polarisation, it reflects 13% across c and 20% along c, a contrast of 7 points.", "Between 0.5 and 5 eV, a small sphere of it in water absorbs with its most prominent peak at 1.77 eV, where its cross-section for each volume is 27 μm² per μm³ and ε is −1.6 + 4.1i for the polarisation that absorbs most. By 5 eV that cross-section has risen further, to 48. The sphere's plasmon needs ε₁ near −3.5 and a small ε₂.", "From 1.51 eV to 1.86 eV, ε₁ is negative for one polarisation and positive for another, and that is the widest of several such stretches. But to count as hyperbolic it has to be larger in size than ε₂ in both, and no such range is 0.05 eV wide. Within that stretch it comes nearest at 1.72 eV, where ε is −2.4 + 5.2i across c and 4.6 + 1.7i along c.", "The remaining notes are on the crystal's structure and ground state.", "The crystal comes out as a metal with its U, which suits insulators: a U favours moments, and an order of charges or orbitals that would open a gap can be missed."]}, "run_times": {"this_property": ["r²SCAN+U single point with independent-particle optics (18 atoms, 512 k-points, 169 bands, k·p interpolation between the k-points, spin-polarised): 56 s on 16 vCPUs (AMD EPYC)."]}}